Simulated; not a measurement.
{"formula": "Ba4PbTi3O12", "space_group": "Im-3m", "property": "refractive index and optical absorption", "method": {"name": "r²SCAN by independent particles, moved to HSE06's gap, without excitons, local fields, phonons or spin–orbit coupling", "program": "dft", "known_error": "In our tests on 54 crystals with direct gaps over 1.2 eV, it missed the refractive index measured below the gap by 3% on average, while Abbe numbers were about a quarter too high, and absorption near the edge was often only half the measured."}, "notes": ["If p, d or f levels of Pb form a band edge, spin–orbit coupling mixes them, which can brighten a weak or forbidden transition, though not one that parity forbids.", "The onsets share the error of HSE06's gap. In our tests on 25 oxides of early transition metals to which it gave 2 to 4 eV, HSE06 missed the measured gap, mostly an edge of absorption, by 0.4 eV on average, and was usually too wide.", "The remaining notes are on the crystal's structure and ground state.", "The gap in r²SCAN is typically 20 to 30% too narrow, by our tests."], "values": {"refractive_index_at_long_wavelengths": 2.25, "electronic_permittivity": 5.06, "refractive_index_at_589_nm": 2.34, "abbe_number": 18, "onset_of_direct_absorption_at_1_per_μm_eV": 3.56, "onset_above_band_gap_eV": 0.62, "onset_of_direct_absorption_at_10_per_μm_eV": 4.17, "direct_absorption_at_589_nm_per_μm": 0, "efficiency_of_an_ideal_solar_cell_0.5_μm_thick_by_direct_absorption_percent": 1.6}, "structure": {"cell": {"a": 8.13}, "sites": [["Ba", "8c", 0.25, 0.25, 0.25], ["Pb", "2a", 0, 0, 0], ["Ti", "6b", 0, 0.5, 0.5], ["O", "12d", 0.25, 0, 0.5], ["O", "12e", 0.2628, 0, 0]], "relaxed_in": "r²SCAN", "starting_structure": "a calculated one from the Alexandria database"}, "ground_state": {"method": "r²SCAN", "program": "dft", "energy_above_hull_meV_per_atom": 20, "magnetic_order": "none"}, "notes_on_the_results": {"notes": ["Every transition is moved up by 0.98 eV, which makes the least direct gap 3.01 eV, as in HSE06. The band gap in HSE06 is 2.93 eV, and without phonons nothing is absorbed between the two. The calculated cell is nearly 4 copies of a smaller one, whose bands it folds together, so the least direct gap here may be an indirect gap of that smaller cell.", "The transition across r²SCAN's least direct gap, at Γ in this cell's folded zone, is forbidden or nearly so: its Kane energy 2|p|²/m is under 0.01 eV. The first transition at that point whose mean Kane energy is 1 eV or more lies 0.99 eV higher.", "Direct absorption that is under 1 per μm, but can still matter in a thick piece, begins at the least direct gap of 3.01 eV.", "Up to 10 eV, the mean ε₂, smoothed by 0.1 eV, has peaks of 7.5 at 5.0 eV, 6.2 at 6.0 eV and 4.2 at 8.3 eV.", "Sunlight (AM1.5G) offers 2.2 mA/cm² above the band gap of 2.93 eV, of which a film 500 nm thick on a mirror, with no reflection at its front, absorbs 0.7 by direct transitions. With only the radiative loss of a perfect absorber with that gap, a film's efficiency would be 1.6%."]}, "run_times": {"this_property": ["HSE06 single point (20 atoms, 32 k-points): 16 s on 16 vCPUs (Intel Xeon).", "r²SCAN single point with independent-particle optics (20 atoms, 4×4×4 k-mesh, 175 bands, k·p interpolation between the k-points): 68 s on 4 vCPUs (Intel Xeon).", "r²SCAN single point with independent-particle optics (20 atoms, 4×4×4 k-mesh, 1 k-point for the optics, 64 empty bands): 20 s on 4 vCPUs (Intel Xeon).", "Together these used 10 vCPU-minutes."]}}